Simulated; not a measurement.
{"formula": "BaLa2ZnS5", "space_group": "I4/mcm", "property": "self-trapping of a carrier as a small polaron", "of": {"carrier": "electron"}, "method": {"name": "r²SCAN supercell at one k-point, searched from several distortions in PBEsol, with the carrier's self-interaction avoided by taking its energy from an orbital of the distorted, neutral cell and its forces from a run with a twentieth of it", "program": "VASP 6.6.1, with our DFT code for the permittivities", "known_error": "In 34 cases in oxides and halides, of which only three were free holes, it agreed with measurement on whether a carrier traps itself."}, "notes": ["Only a few of the crystal's bonds and sites were distorted, so a trap elsewhere isn't ruled out.", "The remaining notes are on the crystal's structure and ground state.", "The gap in r²SCAN is typically 20 to 30% too narrow, by our tests."], "caution": "Some of these results are doubtful; see the notes after them.", "values": {"trapping_energy_eV": 0.0}, "structure": {"cell": {"a": 8.009, "c": 13.671}, "sites": [["Ba", "4a", 0, 0, 0.25], ["La", "8h", 0.1632, 0.6632, 0], ["Zn", "4b", 0, 0.5, 0.25], ["S", "4c", 0, 0, 0], ["S", "16l", 0.1495, 0.6495, 0.3633]], "relaxed_in": "r²SCAN", "starting_structure": "a measured one from the Crystallography Open Database"}, "ground_state": {"method": "r²SCAN", "program": "our DFT code", "energy_above_hull_meV_per_atom": 0, "magnetic_order": "none"}, "notes_on_the_results": {"notes": ["The supercell has 72 atoms, and its images lie 11.3 Å apart. In that cell, at one mean-value k-point, away from Γ, VASP relaxed two starting distortions with PBEsol, in which none bound the electron, and then the likeliest of them with r²SCAN. In r²SCAN, at that k-point, the undistorted cell's lowest empty orbital is 87% on La and 8% on S, counting only what lies within spheres about the atoms, which would miss much of it if it is s-like.", "No self-trapped electron was found. From the likeliest starting structure it spread too far to count as localised in both functionals, even when the forces that it exerts on the atoms were artificially increased. So the trapping energy is given as 0. A large polaron, wider than the cell, isn't ruled out.", "A starting distortion around a single atom was calculated for La, and for no other element. Much of the conduction-band bottom lies on La, whose 4f levels r²SCAN puts too low, so the result is less certain than usual."]}, "run_times": {"this_property": ["Our DFT code, r²SCAN single point (18 atoms, 3×3×3 k-mesh): 11 s on 4 vCPUs (AMD EPYC).", "Our DFT code, r²SCAN DFPT Γ-point phonons, permittivity and Born charges with their ground state (18 atoms, 32 k-points, further k-points of its own for the field's response): 43 s on 16 vCPUs (AMD EPYC).", "pydefect, finite-size charge corrections, 3 runs: 4 s each on 4 vCPUs (AMD EPYC), summing to 12 s."]}}